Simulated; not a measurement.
{"formula": "Ra2NdCu2NbO8", "space_group": "P4/mmm", "property": "band gap", "method": {"name": "HSE06, without phonons or spin–orbit coupling, but for the values that name the coupling", "program": "our DFT code", "known_error": "In our tests on nine magnetic oxides of copper, HSE06's gap was always wider than the measured one, by 1.4 eV on average."}, "notes": ["Whether the gap is direct is judged in the zone of the magnetic cell, which is twice as large as the crystal's primitive cell and folds its bands.", "Real 4f levels can lie within the gap, and absorb light below it.", "That is with the moments along c, and is only an estimate, since a magnet's band edges may be other states in the two methods.", "The remaining notes are on the crystal's structure and ground state.", "Nearly all the compounds of Ra from which the hull is built are copies of like elements' compounds, so a missing competing phase is likelier than usual.", "Nd is calculated as trivalent, with its 4f electrons held in the core, so their moment and levels are left out. Its PAW file is pslibrary's, regenerated with an added f projector that was set by agreement with VASP.", "The ground state's values with spin–orbit coupling are our DFT code's without it, plus the changes that VASP finds in r²SCAN, since our DFT code can't add it with our PAW files that hold 4f electrons in the core.", "r²SCAN can choose the wrong magnetic order, or give one to a crystal that really has none."], "structure": {"cell": {"a": 3.983, "c": 12.305}, "sites": [["Ra", "2g", 0, 0, 0.3054], ["Nd", "1a", 0, 0, 0], ["Cu", "2h", 0.5, 0.5, 0.1353], ["Nb", "1d", 0.5, 0.5, 0.5], ["O", "2e", 0, 0.5, 0.5], ["O", "2h", 0.5, 0.5, 0.3403], ["O", "4i", 0, 0.5, 0.1226]], "relaxed_in": "r²SCAN", "starting_structure": "a guess, made by putting other elements into another crystal's structure, with its cell estimated from like compounds, by learned potentials and a fit to DFT's volumes"}, "values": {"band_gap_eV": 2.5, "gap_type": "indirect", "least_direct_gap_eV": 2.93, "band_gap_with_spin_orbit_eV": 2.48, "sizes_of_the_largest_moments_within_atomic_spheres_μB": {"Cu": 0.68}}, "ground_state": {"method": "r²SCAN", "program": "our DFT code", "energy_above_hull_meV_per_atom": 3, "band_gap_eV": 0.44, "band_gap_with_spin_orbit_eV": 0.42, "magnetic_order_without_4f_moments": "antiferromagnetic"}, "notes_on_the_results": {"notes": ["The gap with spin–orbit coupling is HSE06's, less the 0.02 eV that the coupling takes from the gap in VASP's r²SCAN on this structure."]}, "run_times": {"this_property": ["Our DFT code, HSE06 single point with band energies (28 atoms, 18 k-points, bands at 3 k-points, spin-polarised): 7.2 min on 32 vCPUs (AMD EPYC)."]}}